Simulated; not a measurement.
{"formula": "WRu3", "space_group": "Imm2", "property": "relaxed structure and formation energy", "method": {"name": "r²SCAN", "program": "dft", "known_error": "On alloys and other crystals with few anions or none in our tests, it missed measured formation enthalpies by 0.05 eV per atom and volumes by 1.5% on average. Its competing phases and elements may have used one too. Put on one zero, their energies agreed within 0.13 meV per atom in nine of ten, but about one magnetic run in fifty ended in another state."}, "notes": ["A learned potential took the relaxation's first steps, and DFT finished it. No distortion of lower symmetry was looked for, except any that an order of spins or orbitals brings, so the crystal may be unstable against one.", "The values with spin–orbit coupling rest on a further run, with no atom moved. All the others leave it out.", "The hull is built from a list of measured and predicted phases of these elements, in the same method. Most of those were relaxed by a learned potential and then loosely by DFT, which in a few left the potential's cell as it was.", "In our tests the cohesive energies of 22 transition metals missed by 0.4 eV per atom on average, and a compound carries its elements' errors in proportion.", "The states at the Fermi level are averaged over about 0.1 eV.", "A label such as Ru1 counts that element's sites, in the structure's order.", "The formation energy is relative to bcc W and hcp Ru."], "caution": "Some of these results are doubtful; see the notes after them.", "structure": {"cell": {"a": 2.745, "b": 8.67, "c": 4.731}, "sites": [["W", "2a", 0, 0, 0], ["Ru", "2b", 0, 0.5, 0.0052], ["Ru", "4d", 0, 0.2491, 0.6708]], "relaxed_in": "r²SCAN", "before_relaxation": {"source": "a calculated one from the Alexandria database", "space_group": "Imm2", "cell": {"a": 2.766, "b": 8.743, "c": 4.774}, "sites": [["W", "2a", 0, 0, 0], ["Ru", "2b", 0, 0.5, 0.0053], ["Ru", "4d", 0, 0.2493, 0.6708]]}}, "values": {"formation_energy_eV_per_atom": -0.011, "energy_above_hull_meV_per_atom": 40, "cohesive_energy_eV_per_atom": 6.72, "band_gap_eV": 0.0, "states_at_fermi_level_per_eV_per_atom": 0.78, "unenhanced_sommerfeld_coefficient_mJ_per_K2_per_mol_of_atoms": 1.83, "density_g_per_cm3": 14.37, "volume_Å3_per_atom": 14.07, "magnetic_order": "none", "formation_energy_with_spin_orbit_eV_per_atom": -0.007, "band_gap_with_spin_orbit_eV": 0.0, "states_at_fermi_level_with_spin_orbit_per_eV_per_atom": 0.77, "dimensions_of_bonding": 3, "is_polar": true, "nearest_neighbours_Å": {"W–Ru": 2.66, "Ru–Ru": 2.68}, "neighbours": {"W": "10 Ru at 2.66 to 2.76 Å and 2 W at 2.75 Å [anticuboctahedron]", "Ru1": "8 Ru (4 at 2.68, 2 at 2.69 and 2 at 2.75 Å) and 4 W (2 at 2.71 and 2 at 2.76 Å) [anticuboctahedron]", "Ru2": "3 W (1 at 2.66 and 2 at 2.70 Å) and 9 Ru at 2.68 to 2.75 Å [anticuboctahedron]"}, "lowest_mixture_of_other_formulas": [{"formula": "W3Ru13", "space_group": "P-6m2", "share_of_atoms": 0.923, "formation_energy_eV_per_atom": -0.052, "structure_is_from": "our own calculations"}, {"formula": "W", "share_of_atoms": 0.077}], "energy_above_that_mixture_meV_per_atom": 38}, "notes_on_the_results": {"notes": ["The crystal lies 40 meV per atom above another structure of this formula, one from the Materials Project in space group P6_3/mmc. That structure has a formation energy of −0.051 eV per atom and 14.0 Å³ per atom, and is listed with 8 atoms in its primitive cell. On its own mesh of k-points, that structure's gap is zero in r²SCAN.", "No lower state came from starting with parallel or opposed spins."]}, "run_times": {"relaxation_and_ground_state": ["The learned potential PET-MAD, first guess at the structure, which DFT may not use (4 atoms): 10 s on 4 vCPUs (AMD EPYC).", "r²SCAN single point, 10 runs: from 6 s (4 atoms, 540 k-points, light settings) to 20 s (8 atoms, 270 k-points, spin-polarised, light settings) on 4 vCPUs (AMD EPYC), summing to 1.9 min.", "r²SCAN single point (8 atoms, 384 k-points, spin-polarised, light settings): 7 s on 16 vCPUs (AMD EPYC).", "r²SCAN relaxation (4 atoms, 800 k-points, 5 steps): 17 s on 4 vCPUs (AMD EPYC).", "r²SCAN relaxation (4 atoms, 3,888 k-points, 5 steps): 15 s on 16 vCPUs (AMD EPYC).", "r²SCAN single point with band energies (4 atoms, 784 k-points, bands at 588 k-points): 20 s on 4 vCPUs (AMD EPYC).", "r²SCAN single point with density of states (4 atoms, 3,087 k-points): 26 s on 4 vCPUs (AMD EPYC).", "r²SCAN+SOC single point with density of states (4 atoms, 3,087 k-points): 26 s on 16 vCPUs (AMD EPYC).", "Together these used 25 vCPU-minutes."]}}